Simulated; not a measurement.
{"formula": "C17H15NO2S", "space_group": "P-1", "property": "electric field gradients and quadrupole couplings", "method": {"name": "r²SCAN+rVV10", "program": "dft", "known_error": "In our tests on 74 crystals, 83 quadrupole couplings of various elements lay typically 10% from the measured ones, and within 25% four times in five, though small ones can be far off."}, "notes": ["The gradients are for atoms at rest. Vzz is the tensor's principal value of largest size. A coupling is the size of eQVzz/h, for the isotope's tabulated quadrupole moment Q (Stone, IAEA, INDC(NDS)-0833, 2021). A site's number counts its element's sites in the structure's order.", "Our tests had no ²H, and no ¹⁴N in a molecule. Where water or a CH₃, NH₃ or NH₄ group turns, a measured coupling is an average, and can be far smaller.", "The remaining notes are on the crystal's structure and ground state.", "In a crystal of molecules, the gap in r²SCAN+rVV10 was typically 35 to 45% narrower than by G₀W₀ in our tests."], "values": {"sites": {"C1": {"Vzz_1e21_V_per_m2": 2.2, "asymmetry": 0.45}, "C2": {"Vzz_1e21_V_per_m2": 2.69, "asymmetry": 0.22}, "C3": {"Vzz_1e21_V_per_m2": -2.58, "asymmetry": 0.33}, "C4": {"Vzz_1e21_V_per_m2": 1.84, "asymmetry": 0.26}, "C5": {"Vzz_1e21_V_per_m2": 1.25, "asymmetry": 0.68}, "C6": {"Vzz_1e21_V_per_m2": 2.08, "asymmetry": 0.75}, "C7": {"Vzz_1e21_V_per_m2": 2.93, "asymmetry": 0.11}, "C8": {"Vzz_1e21_V_per_m2": -3.53, "asymmetry": 0.2}, "C9": {"Vzz_1e21_V_per_m2": 3.42, "asymmetry": 0.55}, "C10": {"Vzz_1e21_V_per_m2": 2.32, "asymmetry": 0.27}, "C11": {"Vzz_1e21_V_per_m2": -2.28, "asymmetry": 0.2}, "C12": {"Vzz_1e21_V_per_m2": 2.97, "asymmetry": 0.12}, "C13": {"Vzz_1e21_V_per_m2": 2.4, "asymmetry": 0.33}, "C14": {"Vzz_1e21_V_per_m2": 2.75, "asymmetry": 0.24}, "C15": {"Vzz_1e21_V_per_m2": 4.41, "asymmetry": 0.09}, "C16": {"Vzz_1e21_V_per_m2": 2.91, "asymmetry": 0.06}, "C17": {"Vzz_1e21_V_per_m2": -2.6, "asymmetry": 0.19}, "H1": {"Vzz_1e21_V_per_m2": 2.83, "asymmetry": 0.09, "isotope": "2H", "quadrupole_coupling_size_MHz": 0.196, "highest_NQR_line_MHz": 0.151}, "H2": {"Vzz_1e21_V_per_m2": 2.94, "asymmetry": 0.09, "isotope": "2H", "quadrupole_coupling_size_MHz": 0.203, "highest_NQR_line_MHz": 0.157}, "H3": {"Vzz_1e21_V_per_m2": 2.69, "asymmetry": 0.02, "isotope": "2H", "quadrupole_coupling_size_MHz": 0.186, "highest_NQR_line_MHz": 0.14}, "H4": {"Vzz_1e21_V_per_m2": 2.88, "asymmetry": 0.07, "isotope": "2H", "quadrupole_coupling_size_MHz": 0.199, "highest_NQR_line_MHz": 0.153}, "H5": {"Vzz_1e21_V_per_m2": 2.88, "asymmetry": 0.06, "isotope": "2H", "quadrupole_coupling_size_MHz": 0.199, "highest_NQR_line_MHz": 0.152}, "H6": {"Vzz_1e21_V_per_m2": 2.83, "asymmetry": 0.06, "isotope": "2H", "quadrupole_coupling_size_MHz": 0.196, "highest_NQR_line_MHz": 0.15}, "H7": {"Vzz_1e21_V_per_m2": 2.64, "asymmetry": 0.04, "isotope": "2H", "quadrupole_coupling_size_MHz": 0.182, "highest_NQR_line_MHz": 0.139}, "H8": {"Vzz_1e21_V_per_m2": 2.92, "asymmetry": 0.07, "isotope": "2H", "quadrupole_coupling_size_MHz": 0.202, "highest_NQR_line_MHz": 0.155}, "H9": {"Vzz_1e21_V_per_m2": 2.85, "asymmetry": 0.06, "isotope": "2H", "quadrupole_coupling_size_MHz": 0.197, "highest_NQR_line_MHz": 0.151}, "H10": {"Vzz_1e21_V_per_m2": 2.66, "asymmetry": 0.08, "isotope": "2H", "quadrupole_coupling_size_MHz": 0.184, "highest_NQR_line_MHz": 0.142}, "H11": {"Vzz_1e21_V_per_m2": 2.7, "asymmetry": 0.08, "isotope": "2H", "quadrupole_coupling_size_MHz": 0.186, "highest_NQR_line_MHz": 0.143}, "H12": {"Vzz_1e21_V_per_m2": 2.9, "asymmetry": 0.06, "isotope": "2H", "quadrupole_coupling_size_MHz": 0.2, "highest_NQR_line_MHz": 0.153}, "H13": {"Vzz_1e21_V_per_m2": 2.88, "asymmetry": 0.07, "isotope": "2H", "quadrupole_coupling_size_MHz": 0.199, "highest_NQR_line_MHz": 0.152}, "H14": {"Vzz_1e21_V_per_m2": 2.61, "asymmetry": 0.24, "isotope": "2H", "quadrupole_coupling_size_MHz": 0.18, "highest_NQR_line_MHz": 0.146}, "H15": {"Vzz_1e21_V_per_m2": 2.78, "asymmetry": 0.09, "isotope": "2H", "quadrupole_coupling_size_MHz": 0.192, "highest_NQR_line_MHz": 0.148}, "O1": {"Vzz_1e21_V_per_m2": -13.5, "asymmetry": 0.45, "isotope": "17O", "quadrupole_coupling_size_MHz": 8.36, "highest_NQR_line_MHz": 2.42}, "O2": {"Vzz_1e21_V_per_m2": 17.4, "asymmetry": 0.75, "isotope": "17O", "quadrupole_coupling_size_MHz": 10.8, "highest_NQR_line_MHz": 2.97}, "N": {"Vzz_1e21_V_per_m2": -6.72, "asymmetry": 0.5, "Vzz_axis": "at 83° to the line to its nearest atom, an H", "isotope": "14N", "quadrupole_coupling_size_MHz": 3.32, "highest_NQR_line_MHz": 2.91}, "S": {"Vzz_1e21_V_per_m2": -25.0, "asymmetry": 0.69, "isotope": "33S", "quadrupole_coupling_size_MHz": 41.9, "highest_NQR_line_MHz": 22.6}}}, "structure": {"cell": {"a": 7.572, "b": 9.371, "c": 10.631, "alpha": 77.4, "beta": 72.17, "gamma": 80.77}, "sites": [["C", "2i", -0.0006, 0.1615, 0.3881], ["C", "2i", 0.0461, 0.0882, 0.2801], ["C", "2i", 0.0679, 0.4631, 0.3093], ["C", "2i", 0.0897, 0.958, 0.7616], ["C", "2i", 0.1457, 0.2128, 0.4315], ["C", "2i", 0.1717, 0.3745, 0.3822], ["C", "2i", 0.1896, 0.8124, 0.5446], ["C", "2i", 0.2772, 0.9305, 0.693], ["C", "2i", 0.3071, 0.4291, 0.4316], ["C", "2i", 0.3266, 0.8574, 0.5839], ["C", "2i", 0.3263, 0.6424, 0.1493], ["C", "2i", 0.2991, 0.3476, 0.9953], ["C", "2i", 0.348, 0.4121, 0.8607], ["C", "2i", 0.3763, 0.7039, 0.0132], ["C", "2i", 0.3741, 0.0739, 0.8137], ["C", "2i", 0.4372, 0.2898, 0.0588], ["C", "2i", 0.4649, 0.5826, 0.2128], ["H", "2i", 0.043, 0.5814, 0.7101], ["H", "2i", 0.048, 0.0171, 0.8446], ["H", "2i", 0.1122, 0.1921, 0.5411], ["H", "2i", 0.1919, 0.0644, 0.2275], ["H", "2i", 0.1532, 0.3431, 0.0509], ["H", "2i", 0.2289, 0.7574, 0.4586], ["H", "2i", 0.2795, 0.1484, 0.3964], ["H", "2i", 0.2418, 0.4567, 0.8099], ["H", "2i", 0.2677, 0.7464, 0.9639], ["H", "2i", 0.2896, 0.1709, 0.7778], ["H", "2i", 0.2998, 0.0239, 0.9157], ["H", "2i", 0.4017, 0.2411, 0.1643], ["H", "2i", 0.4721, 0.8406, 0.5284], ["H", "2i", 0.5201, 0.5505, 0.3947], ["H", "2i", 0.5057, 0.1053, 0.815], ["O", "2i", 0.3127, 0.3824, 0.5493], ["O", "2i", 0.4206, 0.9724, 0.7238], ["N", "2i", 0.4257, 0.527, 0.3514], ["S", "2i", 0.0877, 0.65, 0.2408]], "relaxed_in": "r²SCAN+rVV10", "starting_structure": "a measured one from the Crystallography Open Database"}, "ground_state": {"method": "r²SCAN+rVV10", "program": "dft", "energy_above_hull_meV_per_atom": 208, "magnetic_order": "none"}, "notes_on_the_results": {"notes": ["By Löwdin's projections, N's p orbital along the axis of Vzz holds 1.58 electrons, and the two across it 1.24 each on average. These counts move charge from anions to cations, so they compare only between sites with like neighbours, and to about 0.03 electron. In our tests such counts followed large changes of a gradient, but not always those of about 10%.", "The remaining notes are on the crystal's structure and ground state.", "Its volume ends 7% smaller than in the measured structure from which it began. The calculation leaves out thermal and zero-point expansion."]}, "run_times": {"this_property": ["r²SCAN+rVV10 single point with electric field gradients (72 atoms, 60 k-points): 57 s on 16 vCPUs (Intel Xeon).", "r²SCAN+rVV10 single point (72 atoms, 60 k-points): 28 s on 16 vCPUs (AMD EPYC).", "Together these used 23 vCPU-minutes."]}}